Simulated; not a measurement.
{"formula": "Sc2O3", "space_group": "Ia-3", "property": "point defect", "of": {"defect": "P on O's site"}, "method": {"name": "HSE06 supercell at one k-point, with the atoms relaxed from where r²SCAN left them after a search in PBEsol, and corrected for its size, with r²SCAN's changes of energy in a larger supercell of 160 atoms", "program": "VASP 6.6.1, with our DFT code for the band gap and the permittivities, and pydefect 0.10.1 for the correction", "known_error": "This sort of defect wasn't checked systematically, but donors' levels deeper than 0.1 eV were 0.3 eV from measured ones on average, and anion vacancies' 0.5 eV; those tests had no larger supercell and no relaxation in the hybrid. This method failed a later check on impurities of many sorts, though it would have passed without the cases in Ge. It missed 11 of 52 measured levels, and we allowed at most a fifth. With each missed one put at a band edge, it was off by 17% of the gap on average, and a guess of mid-gap by 24%. That leaves out 54 more, which it hadn't settled or hadn't been run for. Of the 33 in hosts other than Ge it missed 2, and was off by 9%, against that guess's 24%."}, "notes": ["The remaining notes are on the crystal's structure and ground state.", "The gap in r²SCAN is typically 20 to 30% too narrow, by our tests."], "caution": "Some of these results are doubtful; see the notes after them.", "values": {"host_band_gap_eV": 5.72, "stable_charges": [3, 1, -1], "further_charges_may_be_stable": true, "transition_levels": [{"charges": "+3/+1", "above_valence_band_eV": 2.55, "below_conduction_band_eV": 3.17}, {"charges": "+1/-1", "above_valence_band_eV": 3.63, "below_conduction_band_eV": 2.08}]}, "structure": {"cell": {"a": 9.836}, "sites": [["Sc", "8a", 0, 0, 0], ["Sc", "24d", 0.2859, 0, 0.25], ["O", "48e", 0.0955, 0.1415, 0.6312]], "relaxed_in": "r²SCAN", "starting_structure": "a measured one from the Crystallography Open Database"}, "ground_state": {"method": "r²SCAN", "program": "our DFT code", "energy_above_hull_meV_per_atom": 0, "magnetic_order": "none"}, "notes_on_the_results": {"notes": ["Charges from +3 to −1 were calculated, in a supercell of 80 atoms whose images lie 9.8 Å apart. There, at one mean-value k-point, away from Γ, VASP relaxed 38 defect structures with PBEsol, and then, with r²SCAN, the best at each charge that the defect held. A relaxation stops, often at its first step in the second functional, once it is predicted to gain under 4 meV more in the first or 8 meV in the second, and that gain is counted. One that runs out of steps may have up to 50 meV left. The size correction (after Kumagai and Oba) uses a static permittivity of 15.6.", "VASP then relaxed the perfect cell and five of the defect's structures in HSE06, on the same lattice. The perfect cell's atoms moved by up to 0.01 Å, which gained 0.01 eV, and the defect's structures were given the same moves beforehand. The valence-band top is the perfect cell's highest level, moved by r²SCAN's step from its k-point to the true top. The gap of 5.72 eV is HSE06's by our DFT code on r²SCAN's structure, plus the 0.02 eV by which relaxing widened it at the cell's k-point.", "With r²SCAN, VASP also relaxed the states that are stable or nearly so in a larger supercell, of 160 atoms whose images lie 13.9 Å apart, and corrected them likewise. That changed their energies by +0.14 eV at +3, +0.02 eV at +2, −0.04 eV at +1, −0.06 eV at 0 and −0.04 eV at −1. HSE06 wasn't run in that cell, and its energies at those charges are given the same changes.", "As the Fermi level rises through the gap, the defect's charge goes from +3 to +1, then −1. (+3/+1) lies 2.55 eV above the valence-band top and 3.17 eV below the conduction-band bottom. It takes more than one electron at once (negative U), and there the charge +2 lies 0.43 eV higher. (+1/−1) lies 3.63 eV above the valence-band top and 2.08 eV below the conduction-band bottom. It takes more than one electron at once (negative U), and there the charge 0 lies 0.24 eV higher.", "Counting from the valence-band top, the study from r²SCAN's energies, in HSE06's gap of 5.70 eV on r²SCAN's structure, has (+3/+1) at 2.39 eV; (+1/−1) at 3.48 eV.", "At a charge of −1, it has 4 Sc at 2.31 to 2.54 Å and 1 O at 2.63 Å, where O had 4 Sc at 2.08 to 2.16 Å, and lies 0.5 Å off the site. At a charge of +1, it has 1 O at 1.74 Å, where O had 4 Sc at 2.08 to 2.16 Å (of which 4 Sc are now 2.34 to 3.06 Å away), and lies 0.9 Å off the site. At a charge of +3, it has 2 O at 1.65 Å, where O had 4 Sc at 2.08 to 2.16 Å (of which 4 Sc are now 2.55 to 3.68 Å away), and lies 1.4 Å off the site.", "The defect's own relaxation in HSE06 gained 0.03 eV at +3, 0.02 eV at +2, 0.02 eV at +1, 0.01 eV at 0 and 0.01 eV at −1.", "The following capture's numbers are only for information, and aren't settled, since one of its two states isn't counted as stable. At a charge of −1 the defect can capture a hole from the valence-band top, which frees 3.39 eV. The atoms then move, by 1.8 amu^½ Å in mass-weighted distance, and give 0.94 eV to phonons, so the emission peaks at 2.45 eV. Of that relaxation, 0.33 eV is the correction for the cell's size, mostly for the ions' polarisation beyond it. The motion and its forces are only those within the cell. By the forces that set off that motion, the phonons' mean energy is 66 meV, and so the Huang–Rhys factor is 14. That makes the band 0.59 eV wide at half its height in the cold, and 0.64 eV at 300 K. The two states' parabolas cross 1.6 eV up, which is the classical barrier to capture without light. Any error in HSE06's gap passes into these energies. This capture is at the level (0/−1), 3.39 eV above the valence-band top and 2.33 eV below the conduction-band bottom. That isn't among the levels above, since the state at a charge of 0 misses being stable by 0.24 eV where it comes nearest. In that state, with one unpaired electron and 66% of the atoms' spin on one P and one O, it has 1 O at 2.31 Å and 4 Sc at 2.33 to 2.72 Å, where O had 4 Sc at 2.08 to 2.16 Å, and lies 0.6 Å off the site.", "No charge more positive than +3 was calculated, though it may reach one, so a level may be missing. Only the nearest neighbours are listed, so longer bonds may be left out.", "HSE06 often makes so wide a gap too narrow, by a few tenths of an eV or, in the widest, by over 2 eV, so levels may lie further from one edge or both than is given, and one just inside the true gap may be missed.", "The functionals r²SCAN, HSE06 and DD-RSH-CAM agree that this defect can turn positive (a donor level) or negative (an acceptor level), and that it is stable at a charge of +3, +1 and −1. A level counts here however deep it is, and needn't dope the crystal. Further charges may be stable in each. Of the levels that can be compared, (+3/+1) differs most: r²SCAN, HSE06 and DD-RSH-CAM put it 42%, 45% and 47% of the way up their gaps, and differ by 5% of the gap. These results aren't independent: each hybrid starts from r²SCAN's structures and spins and tries no other charge, and r²SCAN takes HSE06's band edges.", "The remaining notes are on the crystal's structure and ground state.", "Only estimates put some other structures of this formula higher, so one may still be lower. They rest partly on a stored DFT result in ABINIT's r²SCAN, shifted by a fit to the scale of our DFT code's r²SCAN, and partly on a structure that a learned potential relaxed, and DFT didn't."]}, "run_times": {"this_property": ["Our DFT code, r²SCAN single point (40 atoms, 3×3×3 k-mesh): 9 s on 4 vCPUs (AMD EPYC).", "Our DFT code, HSE06 single point with band energies (40 atoms, 3×3×3 k-mesh, bands at 3 k-points): 2.1 min on 16 vCPUs (AMD EPYC).", "Our DFT code, r²SCAN single point with band energies (40 atoms, 4×4×4 k-mesh, bands at 4 k-points): 6 s on 16 vCPUs (AMD EPYC).", "Our DFT code, r²SCAN DFPT Γ-point phonons, permittivity and Born charges with their ground state (40 atoms, 3×3×3 k-mesh, further k-points of its own for the field's response): 77 s on 16 vCPUs (AMD EPYC).", "pydefect, finite-size charge corrections, 48 runs: 2 to 3 s each on 4 vCPUs, summing to 1.9 min.", "Its runs, timed or not, include those on the perfect crystal, and the semilocal search for the defect's structures."]}}